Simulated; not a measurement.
{"formula": "SrAg4Sb2", "space_group": "R-3m", "property": "dilute substitutional solute", "of": {"solute": "Ru"}, "method": {"name": "r²SCAN supercell, relaxed in a fixed cell and corrected for its strain", "program": "dft", "known_error": "In pure non-magnetic metals, plain r²SCAN missed 22 measured heats of solution by 0.13 eV on average and up to 0.5, 32 changes of volume by 0.6 Å³ and up to 3.8, with transition metals' the worst, and 18 bindings with a vacancy by 0.07 eV and up to 0.2, and all three heats at saturation were 0.3 to 0.7 eV too high; no compound was checked."}, "notes": ["One atom of Ru took the place of one of Ag or Sr or Sb in a supercell of 56 atoms that repeats every 9.5 Å, and the atoms were relaxed in the fixed cell. Each of four unlike sites was calculated.", "An element's sites are numbered in the order in which the structure lists them.", "The values leave out spin–orbit coupling."], "structure": {"cell": {"a": 4.747, "c": 25.348}, "sites": [["Sr", "3a", 0, 0, 0], ["Ag", "6c", 0, 0, 0.1431], ["Ag", "6c", 0, 0, 0.4359], ["Sb", "6c", 0, 0, 0.2548]], "relaxed_in": "r²SCAN", "starting_structure": "a measured one from the Crystallography Open Database"}, "values": {"heat_of_solution_from_its_element_eV": null, "heat_of_solution_at_saturation_eV": null, "change_of_volume_Å3_per_solute_atom": null}, "ground_state": {"method": "r²SCAN", "program": "dft", "energy_above_hull_meV_per_atom": 14, "magnetic_order": "none"}, "notes_on_the_results": {"notes": ["With the Ru on Sr, a check fails. Of the 38 atoms over 5.5 Å away, it moves 2 by more than the 0.5 Å that is allowed. The largest such move is Ag's 0.70 Å, so the supercell may be too small for it, or the crystal unstable. So the numbers below are only as calculated, and none counts as a value.", "Its heat of solution on Ag2 is 1.48 eV, counted from hcp Ru (space group P6_3/mmc). That is for the growth of the host that favours the solute most, with a chemical potential, counted from the element at 0 K, of 0.00 eV for Ag, in equilibrium with elemental Ag. The heat would be 1.76 eV on Ag1, 2.41 eV on Sr and 3.88 eV on Sb, in the growth that favours each. At saturation the heat on Ag2 is 2.35 eV, with chemical potentials, counted from the elements at 0 K, of −0.88 eV for Ru and 0.00 eV for Ag, in equilibrium with elemental Ag, elemental Sb, solid SrAgSb (structure by analogy) and solid SrRu₄Sb₁₂ from the Materials Project. That heat depends on how stable solid SrAgSb really is, for which only a predicted structure was used. The higher the heat at saturation, the less dissolves.", "With the Ru on Ag2, relaxing moves the nearest atoms: 3 Sb by 0.14 Å inwards; 4 Ag by 0.08 to 0.65 Å inwards. The Ru ends 0.29 Å off the site, and as nearest neighbours has 3 Sb at 2.62 Å and 4 Ag at 2.89 to 2.96 Å. By the cell's stress and the host's bulk modulus, each atom of Ru would shrink the crystal by 7.7 Å³, or 33% of a mean atom's volume. The Ru has next to no moment.", "On Ag1 the Ru would change the volume by −4.0 Å³, has a moment of 1.78 μB, and has 4 Sb at 2.68 to 3.42 Å and 8 Ag at 2.90 to 3.23 Å. On Sb it would change the volume by −5.5 Å³, has a moment of 1.66 μB, and has 7 Ag at 2.75 to 2.90 Å.", "No site between the atoms was calculated. Each cell was relaxed again after the Ru had been pushed 0.3 Å off its place, so that no symmetry could hold it. That lowered the cell's energy by 0.07 eV for the lone Ru on Ag1 and 1.03 eV for the lone Ru on Sr, and the results above are for those forms. A lower form may still have been missed. Zero-point motion and the entropy of vibrations are left out."]}, "run_times": {"this_property": ["Choice of a supercell: 3 s on 16 vCPUs (AMD EPYC).", "r²SCAN single point, 3 runs (7 atoms, 864 k-points): 22 to 35 s each on 4 vCPUs, summing to 91 s.", "r²SCAN single point, 17 runs (56 atoms): from 59 s (16 k-points, spin-polarised) to 29 min (108 k-points, spin-polarised) on 16 vCPUs, summing to 88 min.", "r²SCAN relaxation in a fixed cell, 18 runs (56 atoms, 16 k-points): from 27 s (5 steps) to 9.1 min (spin-polarised, 5 steps) on 16 vCPUs, summing to 41 min.", "Together these used 34 vCPU-hours.", "Its runs, timed or not, include those on the perfect crystal, but not any shared ones behind its elements' energies and its competing phases."]}}